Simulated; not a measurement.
{"formula": "Ba2Se3", "space_group": "C2/m", "property": "effective masses", "method": {"name": "r²SCAN+rVV10 without spin–orbit coupling or phonons, as the bare bands' conductivity masses, averaged over each edge's carriers at 300 K", "program": "The DFT code and BoltzTraP2 26.3.1", "known_error": "In our tests against HSE06 with spin–orbit coupling, r²SCAN's mean masses were 8% off for the electrons of 12 semiconductors and 13% off for the holes of nine, which were mostly too light."}, "notes": ["A carrier's mass is the harmonic mean over directions.", "The distance to the next band is the least at one k-point, among the states within 0.1 eV of the edge.", "Coordinates of k are in the reciprocal axes of the conventional cell.", "The remaining notes are on the crystal's structure and ground state.", "The gap in r²SCAN+rVV10 is typically 20 to 30% too narrow, by our tests."], "structure": {"cell": {"a": 8.2, "b": 6.224, "c": 6.689, "beta": 100.14}, "sites": [["Ba", "4i", 0.3171, 1, 0.7666], ["Se", "2a", 0, 1, 0], ["Se", "4i", 0.287, 1, 0.2739]], "relaxed_in": "r²SCAN+rVV10", "starting_structure": "a calculated one from the Alexandria database"}, "values": {"electron_mass_mₑ": 0.37, "electron_masses_by_direction_mₑ": {"at 4° from [101]": 0.14, "at 15° from [10−1]": 1.2, "along b": 5.8}, "electron_density_of_states_mass_mₑ": 1.4, "effective_density_of_conduction_states_at_300_K_per_cm3": 4.2e+19, "conduction_bottom_at": "near k = (0.33, 0, 0.14)", "distance_to_the_next_conduction_band_eV": 1.1, "hole_mass_mₑ": 0.9, "hole_masses_by_direction_mₑ": {"at 20° from a": 0.78, "along b": 0.92, "at 20° from the normal to the ab plane": 1.1}, "hole_density_of_states_mass_mₑ": 1.9, "effective_density_of_valence_states_at_300_K_per_cm3": 6.8e+19, "valence_top_at": "zone-boundary point k = (0.5, 0.5, 0)", "distance_to_the_next_valence_band_eV": 0.42}, "ground_state": {"method": "r²SCAN+rVV10", "program": "dft", "energy_above_hull_meV_per_atom": 70, "magnetic_order": "none"}, "notes_on_the_results": {"notes": ["The remaining notes are on the crystal's structure and ground state.", "The crystal's relaxation began in space group P-1 with 5 atoms in the primitive cell, and ended within 0.03 Å of the higher symmetry of space group C2/m."]}, "run_times": {"this_property": ["r²SCAN+rVV10 single point with band energies, 5 runs (5 atoms, 60 k-points): from 8 s (bands at 269 k-points) to 12 s (bands at 320 k-points) on 16 vCPUs (AMD EPYC), summing to 50 s.", "r²SCAN+rVV10 single point with band energies (5 atoms, 60 k-points, bands at 1 k-point): 6 s on 4 vCPUs (AMD EPYC).", "BoltzTraP2, band interpolation and Boltzmann transport (5 atoms, 3 bands, 689 irreducible k-points): 9 s on 4 vCPUs (AMD EPYC).", "Together these used 14 vCPU-minutes."]}}